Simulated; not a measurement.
{"material": "Pm-3m ScAl₃(100) on Fm-3m LaBi(100)", "family": "joints between two conductors", "design": {"substrate": "LaBi", "film": "ScAl3", "fit": 1}, "method": "One abrupt interface between two stoichiometric slabs in vacuum, at 0 K, with the film strained to the substrate. Indices are on the axes of each space group's standard setting. Each crystal was relaxed beforehand in r²SCAN+rVV10 in VASP. The learned potential PET-MAD ranked its faces and endings, and with D3 chose the arrangement, and but for magnetic metals and some other magnets set the film's thinning and inner displacements and each slab's far face, which DFT holds as they are. r²SCAN+rVV10 in our DFT code (PAW, 480 eV, dipole correction) relaxed up to 6 Å on each side of the interface, and the same atoms of each slab alone, for up to three pairs of endings. The values are those of the pair with the highest work of separation less the cost of its two cuts, which is the potential's less what the bare slabs gain in DFT.", "check_against_measurements": {"summary": "The works were compared with published values for 30 pairs. The 6 pairs of solid elements, whose values rest on estimated surface energies, were 0.27 J/m² off (root mean square), but the 24 of a metal on a carbide, nitride or boride, mostly measured as liquid drops and then raised by 28% (the median by which the solid metals' calculated surface energies exceed their liquids' measured surface tensions), were 1.3 J/m² too high on average, and their differences hardly beat predicting none (1.15 against 1.26 J/m²). The work functions of 41 faces, nearly all of elements, were 0.31 eV off, and 0.11 eV too low on average. Works between other compounds, and the distance, are unchecked. About a fifth of the library was added after this comparison: most of its magnets, ordered alloys and semimetals, every crystal of over 24 atoms, and those with Pr, Nd or a noble gas.", "properties": {"work of separation": {"bar": "missed, with an error in a change of 1.18 J/m², against a bar of 0.45 and 1.44 for predicting no change", "least_change_taken_as_resolved": "1.45 J/m²"}, "contact potential": {"bar": "missed, with an error in a change of 0.41 eV, against a bar of 0.30 and 0.82 for predicting no change", "least_change_taken_as_resolved": "0.45 eV"}}}, "warnings": ["Nothing tests how far the two crystals would react in time, or whether this interface could be grown. Other faces, endings or oxygen contents can give very different values."], "caution": "Some of these results are doubtful; see the notes after them.", "substrate": {"formula": "LaBi", "space_group": "Fm-3m", "lattice_lengths_A": [6.63, 6.63, 6.63], "face": "(100)", "cells_in_the_ending": 1, "outer_planes_before_relaxing": "LaBi, LaBi at 3.3 Å", "on_the_relaxed_bare_face": "each element's outermost atom lies at a depth of 0.0 Å for Bi and 0.2 Å for La", "bare_work_function_eV": 3.82}, "film": {"formula": "ScAl3", "space_group": "Pm-3m", "lattice_lengths_A": [4.079, 4.079, 4.079], "face": "(100)", "cells_in_the_ending": 1, "outer_planes_before_relaxing": "Al₂, ScAl at 2.0 Å", "on_the_relaxed_bare_face": "each element's outermost atom lies at a depth of 0.0 Å for Al and 2.1 Å for Sc", "note": "The lattice lengths are the unstrained crystal's, and the bare levels the strained film's.", "bare_work_function_eV": 4.51}, "fit": "5 cells of ScAl₃(100) on 4 of LaBi(100), with [02-1] along [011], in 87.9 Å² and 92 atoms; the film is strained by +2.8% and +2.8% in the plane and −1.7% along its normal", "values": {"work_of_separation_J_per_m2": 1.34, "shortest_distance_across_A": 2.94, "contact_potential_eV": 0.69}, "standard_errors": {"contact_potential_eV": 0.09}, "definitions": {"work_of_separation_J_per_m2": "The energy to part the interface into two relaxed slabs, with the film still strained.", "shortest_distance_across_A": "The shortest distance between an atom of the substrate and one of the film.", "contact_potential_eV": "The film's work function less the substrate's, on the bare faces that join.", "standard_errors": "Rough allowances for tied endings, a field in a slab, charge in r²SCAN's bands or a semimetal's gap on the k-mesh. They aren't statistical, and leave out the method's own error."}, "search": ["the learned potential PET-MAD, with D3's dispersion, relaxed 32 placings of 2 pairs of endings, and has a work of separation of 1.52 J/m² for this one", "LaBi ends, before relaxing and in one cell of its face, in LaBi, LaBi at 3.3 Å", "ScAl₃ ends, before relaxing and in one cell of its face, in Al₂, ScAl at 2.0 Å"], "other_endings": ["in the same DFT with ScAl₃ ending in ScAl, Al₂ at 2.0 Å, which ranks 0.19 J/m² behind: contact potential +0.04 eV and work of separation 1.14 J/m², with a bare work function of 3.86 eV for ScAl₃ and Al–Bi nearest across (its joined cell's furthest atom, of Bi, moved 0.46 Å)"], "bonding": "shortest distance across 2.94 Å (Al–Bi, the film's atom first); contacts within 1.17 times their covalent radii and 0.7 Å of both atoms' shortest: Al–Bi 9.1 per nm² at 2.94–3.04 Å, Al–La 11.4 per nm² at 3.04–3.45 Å", "structure": {"cell_A": [[9.376, 0.0, 0.0], [0.0, 9.376, 0.0], [0.0, 0.0, 35.84]], "symbols": "La Bi La Bi La Bi La Bi La Bi La Bi La Bi La Bi La Bi La Bi La Bi La Bi La Bi La Bi La Bi La Bi Sc Al Al Al Sc Al Al Al Sc Al Al Al Sc Al Al Al Sc Al Al Al Sc Al Al Al Sc Al Al Al Sc Al Al Al Sc Al Al Al Sc Al Al Al Sc Al Al Al Sc Al Al Al Sc Al Al Al Sc Al Al Al Sc Al Al Al", "substrate_atoms": 32, "positions_from_the_learned_potential_A": [[2.34, 2.36, 6.71], [4.68, 0.02, 6.58], [9.37, 0.01, 9.87], [2.34, 2.35, 9.93], [2.36, 2.36, 13.19], [0.01, 9.38, 13.2], [0.03, 9.36, 16.45], [2.38, 2.31, 16.56], [2.34, 7.05, 6.71], [4.68, 4.7, 6.58], [9.37, 4.7, 9.87], [2.34, 7.04, 9.93], [2.36, 7.03, 13.19], [0.0, 4.69, 13.19], [0.03, 4.69, 16.41], [2.36, 7.0, 16.56], [7.03, 2.36, 6.71], [9.37, 0.02, 6.58], [4.69, 0.01, 9.87], [7.03, 2.35, 9.93], [7.03, 2.35, 13.2], [4.69, 9.37, 13.19], [4.72, 0.0, 16.4], [7.09, 2.36, 16.57], [7.03, 7.05, 6.71], [9.37, 4.7, 6.58], [4.69, 4.7, 9.87], [7.03, 7.04, 9.93], [7.03, 7.03, 13.19], [4.7, 4.69, 13.3], [4.71, 4.66, 16.71], [7.03, 7.04, 16.57], [6.58, 0.9, 29.26], [5.65, 7.46, 29.25], [7.52, 8.4, 27.28], [4.71, 9.34, 27.28], [6.58, 0.9, 25.24], [5.65, 7.46, 25.24], [7.5, 8.39, 23.25], [4.71, 9.34, 23.26], [6.6, 0.9, 21.3], [5.67, 7.45, 21.18], [7.57, 8.45, 19.17], [4.7, 9.34, 19.45], [8.46, 6.52, 29.26], [7.52, 3.71, 29.25], [0.02, 4.65, 27.28], [6.58, 5.59, 27.28], [8.46, 6.52, 25.24], [7.52, 3.71, 25.24], [0.02, 4.65, 23.26], [6.55, 5.56, 23.2], [8.46, 6.55, 21.3], [7.51, 3.68, 21.18], [0.02, 4.65, 19.45], [6.77, 5.61, 19.13], [2.83, 8.4, 29.26], [1.9, 5.59, 29.25], [3.77, 6.52, 27.28], [0.96, 7.46, 27.28], [2.83, 8.4, 25.24], [1.9, 5.58, 25.24], [3.79, 6.49, 23.2], [0.96, 7.44, 23.25], [2.8, 8.4, 21.3], [1.9, 5.61, 21.18], [3.74, 6.71, 19.13], [0.91, 7.51, 19.16], [4.71, 4.65, 29.26], [3.77, 1.84, 29.25], [5.65, 2.77, 27.28], [2.83, 3.71, 27.28], [4.71, 4.65, 25.24], [3.77, 1.83, 25.24], [5.62, 2.8, 23.2], [2.86, 3.74, 23.2], [4.71, 4.65, 21.03], [3.74, 1.84, 21.19], [5.65, 2.58, 19.12], [2.64, 3.7, 19.13], [0.96, 2.77, 29.26], [0.02, 9.34, 29.25], [1.89, 0.9, 27.28], [8.46, 1.84, 27.28], [0.96, 2.77, 25.24], [0.02, 9.33, 25.24], [1.91, 0.9, 23.25], [8.45, 1.86, 23.25], [0.96, 2.75, 21.3], [0.02, 9.34, 21.27], [1.85, 0.85, 19.16], [8.51, 1.78, 19.17]], "relaxed_positions_A": [[2.34, 2.36, 6.71], [4.68, 0.02, 6.58], [9.37, 0.01, 9.87], [2.34, 2.35, 9.93], [2.36, 2.35, 13.21], [0.01, 9.37, 13.16], [0.02, 9.35, 16.42], [2.36, 2.29, 16.57], [2.34, 7.05, 6.71], [4.68, 4.7, 6.58], [9.37, 4.7, 9.87], [2.34, 7.04, 9.93], [2.36, 7.02, 13.21], [0.0, 4.68, 13.17], [0.02, 4.67, 16.39], [2.33, 7.0, 16.58], [7.03, 2.36, 6.71], [9.37, 0.02, 6.58], [4.69, 0.01, 9.87], [7.03, 2.35, 9.93], [7.03, 2.35, 13.21], [4.69, 9.37, 13.17], [4.7, -0.02, 16.39], [7.08, 2.33, 16.58], [7.03, 7.05, 6.71], [9.37, 4.7, 6.58], [4.69, 4.7, 9.87], [7.03, 7.04, 9.93], [7.03, 7.02, 13.21], [4.69, 4.68, 13.25], [4.71, 4.66, 16.67], [7.04, 7.04, 16.58], [6.58, 0.9, 29.3], [5.65, 7.47, 29.29], [7.52, 8.41, 27.33], [4.71, 9.35, 27.32], [6.58, 0.9, 25.28], [5.65, 7.46, 25.28], [7.5, 8.4, 23.27], [4.71, 9.34, 23.27], [6.61, 0.9, 21.31], [5.68, 7.46, 21.18], [7.59, 8.44, 19.2], [4.71, 9.34, 19.43], [8.46, 6.53, 29.3], [7.52, 3.72, 29.29], [0.02, 4.65, 27.33], [6.58, 5.59, 27.32], [8.46, 6.53, 25.28], [7.52, 3.71, 25.28], [0.02, 4.65, 23.27], [6.56, 5.57, 23.22], [8.45, 6.55, 21.31], [7.52, 3.68, 21.18], [0.02, 4.65, 19.43], [6.78, 5.59, 19.13], [2.83, 8.4, 29.3], [1.9, 5.59, 29.29], [3.77, 6.53, 27.33], [0.96, 7.47, 27.32], [2.83, 8.4, 25.28], [1.9, 5.59, 25.28], [3.79, 6.5, 23.22], [0.96, 7.45, 23.27], [2.81, 8.4, 21.31], [1.9, 5.62, 21.18], [3.76, 6.72, 19.13], [0.92, 7.53, 19.2], [4.71, 4.65, 29.3], [3.77, 1.84, 29.29], [5.65, 2.78, 27.33], [2.83, 3.72, 27.32], [4.71, 4.65, 25.28], [3.77, 1.84, 25.28], [5.63, 2.8, 23.22], [2.86, 3.73, 23.22], [4.71, 4.65, 21.04], [3.74, 1.84, 21.18], [5.65, 2.58, 19.13], [2.64, 3.71, 19.13], [0.96, 2.78, 29.3], [0.02, 9.34, 29.29], [1.89, 0.9, 27.33], [8.46, 1.84, 27.32], [0.96, 2.78, 25.28], [0.02, 9.34, 25.28], [1.91, 0.91, 23.27], [8.45, 1.85, 23.27], [0.96, 2.75, 21.31], [0.02, 9.34, 21.3], [1.83, 0.87, 19.2], [8.49, 1.77, 19.21]], "largest_force_eV_per_A": 0.028}, "notes_on_the_results": {"warnings": ["LaBi has few states at its Fermi level, which its faces, strain or doping can therefore move, and it's calculated without spin–orbit coupling. On this k-mesh its slab shows a gap of 0.19 eV, within which that level is unsure, and the standard errors allow half of it."]}, "run_times": ["structure search with the learned potential PET-MAD and D3 (92 atoms): 146 s on 16 vCPUs (AMD EPYC).", "r²SCAN+rVV10 relaxation of a slab in our DFT code, 5 runs (32 to 92 atoms): 33 to 109 s each on 16 vCPUs (AMD EPYC, Intel Xeon).", "r²SCAN+rVV10 single point of a slab in our DFT code, 5 runs (32 to 92 atoms): 35 to 564 s each on 16 vCPUs (Intel Xeon)."]}